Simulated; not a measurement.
{"formula": "Ga7Al", "space_group": "Fm-3m", "property": "Bader charges", "method": {"name": "r²SCAN, with Bader's analysis of the density", "program": "our DFT code", "known_error": "In our tests on over 100 crystals, our DFT code's and VASP's mean charges of an element differed by 0.01 e in the median, and by about 0.3 e at most, in perchlorates, where our DFT code's match a calculation with all the electrons."}, "notes": ["Sites are numbered by element in the order of the structure's list, and are given only where an element's atoms differ by 0.05 e or more.", "A Bader charge is not an oxidation state: in a salt it's usually smaller, and in an alloy it also counts how the atoms share the space.", "Our own script averages the atoms' charges, and gives any maximum of the density on a bond between two like atoms of a non-metal or metalloid to those atoms.", "Electrons between the atoms, as in an electride, count as an atom's unless the density has a maximum there."], "structure": {"cell": {"a": 8.245}, "sites": [["Ga", "4a", 0, 0, 0], ["Ga", "24d", 0, 0.25, 0.25], ["Al", "4b", 0.5, 0.5, 0.5]], "relaxed_in": "r²SCAN", "starting_structure": "a calculated one from the Alexandria database"}, "values": {"mean_charges_e": {"Ga": -0.09, "Al": 0.64}, "charges_of_unlike_sites_e": {"Ga1": 0.0, "Ga2": -0.11}, "mean_basin_volumes_Å3": {"Ga": 17.9, "Al": 14.6}}, "ground_state": {"method": "r²SCAN", "program": "our DFT code", "energy_above_hull_meV_per_atom": 140, "magnetic_order": "none"}, "run_times": {"this_property": ["Our DFT code, r²SCAN single point with Bader charges (8 atoms, 9×9×9 k-mesh): 7 s on 4 vCPUs (AMD EPYC)."]}}